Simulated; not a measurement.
{"formula": "Ba2IrO6", "space_group": "P6_3mc", "property": "Bader charges", "method": {"name": "r²SCAN, with Bader's analysis of the density", "program": "our DFT code", "known_error": "In our tests on over 100 crystals, our DFT code's and VASP's mean charges of an element differed by 0.01 e in the median, and by about 0.3 e at most, in perchlorates, where our DFT code's match a calculation with all the electrons."}, "notes": ["A Bader charge is not an oxidation state: in a salt it's usually smaller, and in an alloy it also counts how the atoms share the space.", "Our own script averages the atoms' charges, and gives any maximum of the density on a bond between two like atoms of a non-metal or metalloid to those atoms.", "Electrons between the atoms, as in an electride, count as an atom's unless the density has a maximum there.", "The values leave out spin–orbit coupling.", "The remaining notes are on the crystal's structure and ground state.", "Without a U, r²SCAN can turn an insulating oxide or halide with moments into a metal.", "The magnetic orders were compared without spin–orbit coupling, which is strong on Ir, and can change which is lowest.", "r²SCAN can give a metal moments that are too large, or that the real one lacks, and can choose the wrong order."], "caution": "The crystal's structure or ground state is in some doubt; see the notes after the results.", "structure": {"cell": {"a": 5.732, "c": 9.283}, "sites": [["Ba", "2a", 0, 0, 0], ["Ba", "2b", "1/3", "2/3", 0.2349], ["Ir", "2b", "1/3", "2/3", 0.8495], ["O", "6c", 0.1762, 0.8238, 0.7397], ["O", "6c", 0.4856, 0.5144, 0.9686]], "relaxed_in": "r²SCAN", "starting_structure": "a calculated one from the Alexandria database"}, "values": {"mean_charges_e": {"Ba": 1.65, "Ir": 2.53, "O": -0.97}, "mean_basin_volumes_Å3": {"Ba": 21.9, "Ir": 9.4, "O": 13.1}}, "ground_state": {"method": "r²SCAN", "program": "our DFT code", "energy_above_hull_meV_per_atom": 73, "magnetic_order": "ferromagnetic"}, "notes_on_the_results": {"notes": ["The remaining notes are on the crystal's structure and ground state.", "The Ir ions lie on a symmetry axis and, by a rough count from the net moment, may have their d level partly filled. Uniform strains that split it led to no clearly lower state, but no run started from a Jahn–Teller distortion that alternates from ion to ion. So r²SCAN could have missed a gap that needs such a distortion, or an order of the orbitals or charges.", "Spin–orbit coupling takes the ground state's density of states at the Fermi level from 0.38 to 0.60 per eV per atom. So large a change may come from a sharp peak, and is then unreliable."]}, "run_times": {"this_property": ["Our DFT code, r²SCAN single point with Bader charges (18 atoms, 486 k-points, spin-polarised): 45 s on 16 vCPUs (AMD EPYC)."]}}